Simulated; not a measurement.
{"series": "Permittivity and gap: perovskite SrZrO₃ with 1 Sc for Zr and 1 M for Zr in 8 formula units, in the lowest arrangement found, stress-free", "what_changes": "M", "about": "These values are gathered from the members' own records, and the series may have further members that aren't given here. A pair of members is compared in the methods that have both. The methods disagree on it if two put it in opposite orders, each by more than any stated margin, and it's otherwise too close to tell if one is within that margin. Signs are counted likewise. A percentage is null where the mean size is within the margin. Agreement between methods doesn't show that they're right.", "quantities": [{"quantity": "1000 over the mean static permittivity", "methods_and_checks": ["DFT in VASP at 0 K, in small ordered cells, from structures that the learned potential PET-MAD proposed. Each functional has its own relaxations. A ferroelectric cell's permittivity is that of one frozen domain. So a dopant or strain that makes it more polar can lower it here, and yet raise it at room temperature, by bringing the Curie point nearer. No such permittivity has a check against measurements. Of the checks against measurements that bear on such cells, r²SCAN+rVV10 passed 2 and missed 1, as the members' records say. It missed the check of changes with doping and alloying. A doped cell is one arrangement in one shape of cell, either of which can decide the sign of a change."], "members": [{"member": "Nb", "note": "As the cell repeats, its added Nb and Sc atoms form endless rows of sites under 4 Å apart. Its own record lists a doubt.", "r²SCAN+rVV10": 25.0, "PBEsol": 23.0, "LDA": 27.1}, {"member": "Ta", "note": "As the cell repeats, its added Ta and Sc atoms form endless rows of sites under 4 Å apart. Its own record lists a doubt.", "r²SCAN+rVV10": 27.9, "PBEsol": 25.8, "LDA": 29.3}], "agreement": {"margin": 0.4, "all methods": {"on_each_member's_sign": {"agree": 2, "disagree": 0}, "on_each_pair's_order": {"agree": 1, "disagree": 0}}, "PBEsol against r²SCAN+rVV10": {"on_each_member's_sign": {"agree": 2, "disagree": 0}, "on_each_pair's_order": {"agree": 1, "disagree": 0}, "mean_difference": -2.05, "mean_absolute_difference_as_percent_of_the_mean_size": 7.8, "mean_absolute_difference_in_changes_between_members_as_percent_of_their_mean_size": 3.4}, "LDA against r²SCAN+rVV10": {"on_each_member's_sign": {"agree": 2, "disagree": 0}, "on_each_pair's_order": {"agree": 1, "disagree": 0}, "mean_difference": 1.75, "mean_absolute_difference_as_percent_of_the_mean_size": 6.6, "mean_absolute_difference_in_changes_between_members_as_percent_of_their_mean_size": 24.1}}}, {"quantity": "the permittivity between fields of ±1 MV/cm along the most polarisable axis", "methods_and_checks": ["DFT in VASP at 0 K, in small ordered cells, from structures that the learned potential PET-MAD proposed. Each functional has its own relaxations. For such cells it has no check against measurements. A doped cell is one arrangement in one shape of cell, either of which can decide the sign of a change."], "members": [{"member": "Nb", "note": "As the cell repeats, its added Nb and Sc atoms form endless rows of sites under 4 Å apart. Its own record lists a doubt.", "r²SCAN+rVV10": 40.6, "PBEsol": 44.3, "LDA": 36.4}, {"member": "Ta", "note": "As the cell repeats, its added Ta and Sc atoms form endless rows of sites under 4 Å apart. Its own record lists a doubt.", "r²SCAN+rVV10": 35.6, "PBEsol": 38.9, "LDA": 33.1}], "agreement": {"margin": 1.1, "all methods": {"on_each_member's_sign": {"agree": 2, "disagree": 0}, "on_each_pair's_order": {"agree": 1, "disagree": 0}}, "PBEsol against r²SCAN+rVV10": {"on_each_member's_sign": {"agree": 2, "disagree": 0}, "on_each_pair's_order": {"agree": 1, "disagree": 0}, "mean_difference": 3.5, "mean_absolute_difference_as_percent_of_the_mean_size": 9.2, "mean_absolute_difference_in_changes_between_members_as_percent_of_their_mean_size": 8.0}, "LDA against r²SCAN+rVV10": {"on_each_member's_sign": {"agree": 2, "disagree": 0}, "on_each_pair's_order": {"agree": 1, "disagree": 0}, "mean_difference": -3.35, "mean_absolute_difference_as_percent_of_the_mean_size": 8.8, "mean_absolute_difference_in_changes_between_members_as_percent_of_their_mean_size": 34.0}}}, {"quantity": "the gap, in eV", "methods_and_checks": ["DFT in VASP at 0 K, in small ordered cells, from structures that the learned potential PET-MAD proposed. Each functional has its own relaxations, but for the hybrids and any G₀W₀, which are on the r²SCAN+rVV10 structures. Of the checks against measurements that bear on such cells, HSE06 passed 1 and missed none, as the members' records say. A doped cell is one arrangement in one shape of cell, either of which can decide the sign of a change."], "members": [{"member": "Nb", "note": "As the cell repeats, its added Nb and Sc atoms form endless rows of sites under 4 Å apart. Its own record lists a doubt.", "r²SCAN+rVV10": 3.45, "PBEsol": 2.98, "LDA": 2.98, "HSE06": 4.52, "dielectric-dependent hybrid": 4.92}, {"member": "Ta", "note": "As the cell repeats, its added Ta and Sc atoms form endless rows of sites under 4 Å apart. Its own record lists a doubt.", "r²SCAN+rVV10": 3.84, "PBEsol": 3.31, "LDA": 3.29, "HSE06": 4.92, "dielectric-dependent hybrid": 5.34}], "agreement": {"margin": 0.02, "all methods": {"on_each_member's_sign": {"agree": 2, "disagree": 0}, "on_each_pair's_order": {"agree": 1, "disagree": 0}}, "PBEsol against r²SCAN+rVV10": {"on_each_member's_sign": {"agree": 2, "disagree": 0}, "on_each_pair's_order": {"agree": 1, "disagree": 0}, "mean_difference": -0.5, "mean_absolute_difference_as_percent_of_the_mean_size": 13.7, "mean_absolute_difference_in_changes_between_members_as_percent_of_their_mean_size": 15.4}, "LDA against r²SCAN+rVV10": {"on_each_member's_sign": {"agree": 2, "disagree": 0}, "on_each_pair's_order": {"agree": 1, "disagree": 0}, "mean_difference": -0.51, "mean_absolute_difference_as_percent_of_the_mean_size": 14.0, "mean_absolute_difference_in_changes_between_members_as_percent_of_their_mean_size": 20.5}, "HSE06 against r²SCAN+rVV10": {"on_each_member's_sign": {"agree": 2, "disagree": 0}, "on_each_pair's_order": {"agree": 1, "disagree": 0}, "mean_difference": 1.07, "mean_absolute_difference_as_percent_of_the_mean_size": 29.5, "mean_absolute_difference_in_changes_between_members_as_percent_of_their_mean_size": 2.6}, "dielectric-dependent hybrid against r²SCAN+rVV10": {"on_each_member's_sign": {"agree": 2, "disagree": 0}, "on_each_pair's_order": {"agree": 1, "disagree": 0}, "mean_difference": 1.48, "mean_absolute_difference_as_percent_of_the_mean_size": 40.7, "mean_absolute_difference_in_changes_between_members_as_percent_of_their_mean_size": 7.7}}}]}